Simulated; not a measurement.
{"formula": "K4Pu3TiSe8", "space_group": "R-3m", "property": "magnetic ground state among collinear orders", "method": {"name": "r²SCAN+rVV10", "program": "dft", "known_error": "On compounds of Ce, Yb and the actinides in our tests, it told rightly whether a magnet has a net moment or is an antiferromagnet in 29 of 41, and gave moments to 30 of 43 that have no magnetic order."}, "notes": ["The moments are spins alone, and a site's is that within a sphere whose radius is about 0.4 of its atom's shortest bond.", "A label such as Se1 counts that element's sites, in the structure's order.", "The values with spin–orbit coupling rest on a further run, with no atom moved and the spins started along c. All the others leave it out. A small change in an actinide's spin doesn't show that the coupling matters little.", "A partly filled 5f shell has several states in r²SCAN, and a calculation can end in one that is up to 0.1 eV per atom above the lowest, with another gap and another ranking of the magnetic orders.", "The moments on plutonium are the spins alone, without the orbital moment, which opposes the spin and is usually as large or larger. The real moments on plutonium, and their order, may be quite different, or they may vanish. With five 5f electrons plutonium's real moment is about 1 μB at most, and with six it is zero, so a larger spin here doesn't mean a larger real moment.", "r²SCAN puts the filled 5f levels of plutonium too high and the empty ones too low, so the real gap may be much wider than r²SCAN's.", "With spin–orbit coupling a gap in r²SCAN+rVV10 is usually too narrow, so it needn't be nearer the real one than the gap without."], "caution": "Some of these results are doubtful; see the notes after them.", "values": {"magnetic_order": "ferromagnetic", "kind_of_order_is_decided_in_this_method": false, "net_moment_μB_per_formula_unit": 16.0, "magnetisation_T": 0.41, "site_moments_μB": {"Pu": 4.83, "Ti": 0.92, "Se1": -0.08, "Se2": -0.06}, "with_spin_orbit": {"sizes_of_spin_moments_μB": {"Pu": 4.63, "Ti": 0.99}, "net_spin_moment_μB_per_formula_unit": 15.56}, "without_it_on_the_same_k_points": {"sizes_of_spin_moments_μB": {"Pu": 4.83, "Ti": 0.92}, "net_spin_moment_μB_per_formula_unit": 16.0}, "list_of_orders": [{"order": "spins opposed in none of the Pu–Pu pairs at 4.18 Å, all of the Pu–Ti pairs at 4.18 Å and none of the Pu–Pu pairs at 7.24 Å", "energy_meV_per_magnetic_atom": -17.6}, {"order": "spins opposed in 2/3 of the Pu–Pu pairs at 4.18 Å, 1/3 of the Pu–Ti pairs at 4.18 Å and 2/3 of the Pu–Pu pairs at 7.24 Å", "energy_meV_per_magnetic_atom": -10.7}, {"order": "spins opposed in 2/3 of the Pu–Pu pairs at 4.18 Å, 2/3 of the Pu–Ti pairs at 4.18 Å and 2/3 of the Pu–Pu pairs at 7.24 Å", "energy_meV_per_magnetic_atom": -6.9}, {"order": "parallel spins", "energy_meV_per_magnetic_atom": 0}, {"order": "Pu opposed to Ti (spins opposed in none of the Pu–Pu pairs at 4.18 Å, all of the Pu–Ti pairs at 4.18 Å and none of the Pu–Pu pairs at 7.24 Å)", "energy_meV_per_magnetic_atom": 22}]}, "structure": {"cell": {"a": 8.379, "c": 22.554}, "sites": [["K", "3a", 0, 0, 0], ["K", "9e", 0.5, 0, 0], ["Pu", "9d", 0.5, 0, 0.5], ["Ti", "3b", 0, 0, 0.5], ["Se", "6c", 0, 0, 0.2384], ["Se", "18h", 0.1562, 0.8438, 0.5671]], "relaxed_in": "r²SCAN+rVV10", "starting_structure": "a calculated one from the Alexandria database"}, "ground_state": {"method": "r²SCAN+rVV10", "program": "dft", "energy_above_hull_meV_per_atom": 26}, "notes_on_the_results": {"notes": ["By their coarse meshes of k-points, the list's energies can be several meV off.", "The magnetic order is undecided, since the runs disagree on how the lowest states rank. One of them has a net moment of 4.0 μB per formula unit, and the values are for another.", "This is the lowest state found from eight collinear starts. The list's distances and energies, per Pu or Ti atom, are from rougher runs with fewer k-points, on the structure relaxed from parallel spins. With the two compared states relaxed and with the full k-points, the best other state (spins opposed in 2/3 of the Pu–Pu pairs at 4.18 Å, 1/3 of Pu–Ti at 4.18 Å and 2/3 of Pu–Pu at 7.24 Å) lies 14.7 meV per Pu or Ti atom higher. The list leaves out further states, from −4.4 up. In the list, the states at 0 and +22 are metals.", "The list has an opposed order 17.6 meV per Pu or Ti atom below parallel spins, and no final run has, so they probably reached different fillings of the orbitals. So the order is in doubt, and the final runs' difference needn't be a coupling of the spins."]}}